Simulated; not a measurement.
{"formula": "Na4Bi3MnS8", "space_group": "R-3m", "property": "band gap", "method": {"name": "HSE06, without phonons or spin–orbit coupling", "program": "The DFT code, with its own PAW data", "known_error": "In our tests on 44 magnetic insulators of 3d metals, HSE06 missed the measured gap, mostly an edge of absorption, by 0.7 eV on average, and was usually too wide."}, "notes": ["Spin–orbit coupling, which is left out, may narrow or close this gap.", "In our tests on 266 insulators with bismuth, it took 0.45 eV off the gap in the median, and up to 1.7.", "HSE06 can hold up moments and open a false gap in a compound that is really a metal, as many with one d electron or a mixed valence are.", "HSE06 with spin–orbit coupling isn't set up here for magnets.", "The remaining notes are on the crystal's structure and ground state.", "Without a U, r²SCAN can turn an insulating sulfide or selenide with moments into a metal, as r²SCAN did GaV₄S₈ in our tests, though most such metals had no gap in HSE06 either.", "r²SCAN can give a metal moments that are too large, or that the real one lacks, and can choose the wrong order."], "caution": "The crystal's structure or ground state is in some doubt; see the notes after the results.", "values": {"band_gap_eV": 0.15, "gap_type": null, "least_direct_gap_eV": null, "band_gap_with_spin_orbit_eV": null}, "structure": {"cell": {"a": 7.915, "c": 20.07}, "sites": [["Na", "3a", 0, 0, 0], ["Na", "9e", 0.5, 0, 0], ["Bi", "9d", 0.5, 0, 0.5], ["Mn", "3b", 0, 0, 0.5], ["S", "6c", 0, 0, 0.2481], ["S", "18h", 0.1532, 0.8468, 0.5745]], "relaxed_in": "r²SCAN", "starting_structure": "a calculated one from the Alexandria database"}, "ground_state": {"method": "r²SCAN", "program": "dft", "energy_above_hull_meV_per_atom": 48, "band_gap_eV": 0.0, "band_gap_with_spin_orbit_eV": 0.0, "magnetic_order": "ferromagnetic"}, "notes_on_the_results": {"notes": ["By itself the majority spin has a gap of 0.15 eV, and the minority spin one of 2.50.", "The band edges were sought over the whole zone, but the least direct gap wasn't.", "HSE06's state is the lowest that the DFT code found in a search among other orbitals, spin states and valences, in the ground state's cell and magnetic order.", "It lies 1.7 meV per atom below the state that HSE06 reaches without a search, which has no gap.", "So the result hangs on a very small difference in energy.", "Its orbitals appear to be complex ones, which carry currents even without spin–orbit coupling, since the DFT code gave up the symmetry between k and −k for them.", "Exact exchange can favour those in a structure that is held symmetric, whereas a distortion might favour real orbitals, with another gap.", "The search can miss a lower state, and doesn't try orders of the charges or orbitals that need a larger cell.", "The gap is from a k-mesh of 50 points, and is 4% narrower on one of 147.", "The remaining notes are on the crystal's structure and ground state.", "The Mn ions lie on a symmetry axis and, by a rough count from the net moment, may have their d level partly filled. Uniform strains that split it led to no clearly lower state, but no run started from a Jahn–Teller distortion that alternates from ion to ion. So r²SCAN could have missed a gap that needs such a distortion, or an order of the orbitals or charges.", "The ground state's Fermi level lies about 0.3 eV below a gap of about 1.7 eV, with 1 hole between them for every 16 atoms."]}, "run_times": {"this_property": ["HSE06 single point (16 atoms, 50 k-points, spin-polarised): 39 s on 16 vCPUs (Intel Xeon).", "HSE06 search for a lower state of the electrons (16 atoms, 50 k-points, spin-polarised): 19 min on 16 vCPUs (Intel Xeon).", "HSE06 single point with a search for the band edges (16 atoms, 50 k-points, spin-polarised): 5.6 min on 16 vCPUs (Intel Xeon).", "HSE06 single point with a search for the band edges, on a denser k-mesh (16 atoms, 147 k-points, spin-polarised): 9.8 min on 16 vCPUs (Intel Xeon).", "Together these used 9.4 vCPU-hours."]}}